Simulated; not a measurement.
{"material": "amorphous Sb₅₃Te₂₂S₁₈Se₇", "nominal_atomic_percent": {"S": 18.0, "Sb": 53.0, "Se": 7.0, "Te": 22.0}, "how_its_cells_were_made": "A learned potential (a NEP) cooled 6 melts of about 100 atoms (starting temperature 1200 K) at 0.7 to 2.1 K/ps, under 0.3 GPa, and another, PET-MAD, annealed them. VASP, in r²SCAN+rVV10 without spin, then relaxed each glass's atoms and volume at 0 K. The melts were cooled under a load, which was chosen to bring six trial glasses near their measured densities. So fast a quench leaves more disorder than a real glass has, and the composition may really crystallise or unmix.", "cells": 6, "density": {"method": "The volume that VASP's r²SCAN+rVV10 gave after the learned potential's quench.", "known_error": "It was about 4% under the measured density in 32 chalcogenide glasses and films.", "g_per_cm3": 5.47}, "thermal_conductivity": {"method": "Calculated by the harmonic theory of Allen and Feldman, in r²SCAN+rVV10 without spin, by our plane-wave PAW DFT code. That relaxed each cell's atoms again at its volume, to 0.003 eV/Å, and found its force constants by perturbation theory, at 300 eV and Γ. They were interpolated to 4×4×4 wavevectors, with the long-ranged forces of the Born charges. Those forces are left out in cells 1, 3 and 6, and the levels there are smeared by 0.05 eV. A mode's diffusivity sums its couplings to the others by the heat flux, and we gave that sum's delta function a Gaussian's standard deviation of 0.33 to 0.34 meV, which is four spacings of the lower half of the modes. The modes have Bose–Einstein statistics, and the structure is frozen at every temperature. Anharmonicity, the long free paths of sound waves, any electrons' heat and a film's interfaces are left out.", "known_error": "It usually reads low, and it failed its check on changes. For about 35 chalcogenide glasses and films at room temperature, it gave a median of about 0.75 of the measured value, and 0.6 to 1.15 for eight in ten. Most bulk selenides read about 0.7, as did Ge₂Sb₂Te₅, the best-measured film, while one laboratory's films and two Te-rich glasses mostly read high. It followed the changes among bulk Ge–Ga–Se glasses, but among like tellurides it did worse than assuming none. Other temperatures are unchecked, and many such glasses soften or crystallise below 600 K.", "numerical_tests": "In tests on about ten chalcogenide cells, another k-point moved the value at 300 K by up to 4%, and the recommended 500 eV by about 1% at most. Leaving out the Born charges' forces lowered it by 2 to 6%. VASP's force constants, with our own sum, gave 7% more in one cell. Twice the atoms moved GeSe₂'s by −1 ± 3%.", "cautions": ["Some of these results are doubtful; see the notes after them."], "at_300_k_w_per_m_k": 0.164, "its_standard_error_over_the_cells": 0.005, "by_cell_at_300_k_w_per_m_k": {"1": 0.152, "2": 0.149, "3": 0.18, "4": 0.168, "5": 0.161, "6": 0.172}, "thermal_diffusivity_at_300_k_mm2_per_s": 0.129, "by_temperature_w_per_m_k": {"100 K": 0.151, "150 K": 0.159, "200 K": 0.162, "250 K": 0.163, "300 K": 0.164, "400 K": 0.165, "500 K": 0.165, "600 K": 0.165}, "notes_on_the_results": {"cautions": ["In cells 5 and 6, some interpolated modes away from Γ are imaginary, and are left out.", "In cell 6, halving or doubling the Gaussian changes the value at 300 K by 11%.", "In cell 6, halving or doubling the Gaussian changes the value at 100 K by 12%.", "Cell 1: Its response to a field was very uneven, or off by over 10% by the program's estimate, so it was run again without the field."]}}, "minimum_thermal_conductivity": {"method": "Cahill and Pohl's formula, for comparison, with the speeds of sound from Voigt's averages of VASP's r²SCAN+rVV10 elastic constants. For those a learned potential proposed how the ions follow a strain.", "known_error": "It reads high. For about 35 chalcogenides, the value at 300 K was a median 1.3 times the measured one, and 1.1 to 2.1 for eight in ten. Such cells' Young's moduli average about 14% under the measured ones, so the speeds are probably a little low.", "longitudinal_and_transverse_speeds_km_per_s": [2.36, 1.29], "at_300_k_w_per_m_k": 0.27, "at_high_temperature_w_per_m_k": 0.27}, "thermodynamics": {"method": "Our harmonic sums over the same r²SCAN+rVV10 modes of our DFT code, at constant volume.", "known_error": "They weren't checked against measurements. They leave out anharmonicity, expansion, the glass transition and the configurational entropy.", "heat_capacity_j_per_g_k": {"100 K": 0.185, "150 K": 0.21, "200 K": 0.222, "250 K": 0.228, "300 K": 0.231, "400 K": 0.235, "500 K": 0.237, "600 K": 0.238}, "vibrational_entropy_at_300_k_j_per_k_and_mole_of_atoms": 45.5, "zero_point_energy_mev_per_atom": 21.9}, "vibrations": {"method": "Our sums over the same harmonic r²SCAN+rVV10 modes and Allen–Feldman diffusivities of our DFT code, with the cells pooled. A participation ratio is 1 where all atoms share a mode's energy equally.", "known_error": "They weren't checked against measurements. In four cells of various glasses, VASP's wavenumbers agreed within about 5 cm⁻¹ (root mean square). So small a cell describes the lowest band poorly, and overstates a localised mode's participation ratio.", "columns": ["per cent of the modes", "their mean diffusivity in mm²/s", "per cent of the conductivity at 300 K", "their mean participation ratio at Γ", "per cent of the infrared intensity at Γ, by the Born charges of cells 2, 4 and 5"], "by_wavenumber_per_cm": {"0 to 20": [2.6, 0.558, 11.5, 0.38, 1.2], "20 to 40": [10.6, 0.301, 25.6, 0.46, 3.0], "40 to 60": [14.4, 0.208, 23.8, 0.46, 4.3], "60 to 80": [13.0, 0.155, 15.9, 0.42, 6.8], "80 to 100": [8.8, 0.105, 7.3, 0.32, 6.2], "100 to 120": [6.9, 0.074, 4.0, 0.23, 7.1], "120 to 140": [8.6, 0.061, 4.1, 0.22, 12.1], "140 to 160": [11.5, 0.048, 4.3, 0.23, 7.6], "160 to 180": [8.7, 0.033, 2.2, 0.17, 6.1], "180 to 200": [1.9, 0.009, 0.1, 0.04, 3.4], "200 to 220": [1.5, 0.011, 0.1, 0.04, 2.6], "220 to 240": [1.4, 0.013, 0.1, 0.03, 3.8], "240 to 260": [1.5, 0.017, 0.2, 0.04, 7.2], "260 to 280": [2.3, 0.018, 0.3, 0.05, 8.9], "280 to 300": [2.9, 0.015, 0.3, 0.04, 9.3], "300 to 320": [2.3, 0.015, 0.2, 0.04, 7.2], "320 to 340": [1.0, 0.007, 0.0, 0.03, 2.5], "340 to 360": [0.1, 0.008, 0.0, 0.03, 0.7]}}, "dielectric_response": {"method": "Perturbation theory in r²SCAN+rVV10 by our DFT code, on one shifted k-point, with the ions' part from the harmonic modes at Γ. One soft mode can dominate that part in a cell, so these are medians over cells 2, 4 and 5.", "known_error": "These weren't checked against measurements, and defect levels in a quenched cell's gap can inflate them. In 99 chalcogenide cells the electronic constant was a median 6% above that of a method in VASP, and the static one 9%. In cells 2, 4 and 5, the program warned that the k-points may be too few for this response.", "electronic_dielectric_constant": 17.2, "static_dielectric_constant": 49.4, "mean_born_charges_e": {"S": -2.7, "Sb": 2.21, "Se": -2.71, "Te": -2.16}}, "notes_on_the_results": {"remarks": ["2 of the 6 melts showed Bragg peaks at first, and ended amorphous only when cooled again, faster."]}, "run_times": ["r²SCAN+rVV10 relaxation, perturbation theory with a field and Allen–Feldman sums in our DFT code, 4 runs (99 to 101 atoms): 984 to 1,313 s each on 16 vCPUs (AMD EPYC).", "r²SCAN+rVV10 relaxation, perturbation theory and Allen–Feldman sums in our DFT code, 3 runs (99 to 101 atoms): 758 to 974 s each on 16 vCPUs (AMD EPYC, Intel Xeon)."]}